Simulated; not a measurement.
{"material": "amorphous Si₈₄Al₁₆ oxynitride with 60% N", "family": "silicate glasses and oxynitrides", "design": {"base": "Si", "second": "Al", "second_percent": 16, "third": null, "third_percent": 0, "fourth": null, "fourth_percent": 0, "nitrogen": 60}, "nominal_atomic_percent": {"Al": 6.46, "N": 35.78, "O": 23.85, "Si": 33.91}, "method": "The learned potential PET-MAD-S 1.6 cooled 6 melts of about 100 atoms (starting temperature 3800 to 4200 K) at 84 to 92 K/ps, with its pressure corrected to DFT's, to 45% of their starting temperature, and then to 300 K in a few ps. r²SCAN+rVV10 then relaxed each glass's atoms and volume at 0 K. Springs kept the hot anions from pairing. So fast a quench leaves more disorder than a real glass has, and the composition may really crystallise or unmix. VASP then calculated the cells in r²SCAN+rVV10 at one k-point, without spin. A cell counts as relaxed if no force is over 0.15 eV/Å. A learned potential proposes how the ions follow a strain or a field, and directions in which it slides are pinned. That can leave one cell's modulus a fifth too high. The moduli are Voigt's averages, an upper bound. Neighbours are counted within 1.32 times the cation's usual distance to its three nearest anions, and their means are over the cations. The mean bond length averages each kind of bond's median. The formation energy is from the elements' crystals and molecules, whose runs had their own cutoff and k-meshes, with no correction. The electrons' responses are plain r²SCAN's. The spectrum is of independent electrons on a finer mesh, with the empty bands raised by HSE06's shift. Tauc's line is fitted where α is 30,000 to 200,000 per cm, and no gap is given where it ends well below the cells' lowest transitions. The index is at 633 nm, from ε∞ in a finite field, with that spectrum's dispersion.", "check_against_measurements": {"summary": "Against measurements on dense films and bulk glasses of oxides and oxynitrides, this method's mean error, and its root-mean-square error in a change, were: density 1% low and 5% (45 cases); Young's modulus 18% low and 21% (29 cases); index 1% high and 3% (34 cases); dielectric constant κ 3% low and 37% (76 cases); Tauc gap 13% low and 23% (31 cases, and 1 with no value). Over amorphous materials of all sorts, they were 1% high and 2% for 50 bond lengths, and 1% high and 13% for 53 coordination numbers. No formation energy or thermal conductivity was compared.", "properties": {"density": {"bar": "met", "least_change_taken_as_resolved": "12%"}, "Young's modulus": {"bar": "missed, with an error in a change of 21% (23% among films), against a bar of 11% and 64% for predicting no change", "least_change_taken_as_resolved": "26%"}, "refractive index": {"bar": "missed, with an error in a change of 4.1% among films, against a bar of 3.5% and 19% for predicting no change", "least_change_taken_as_resolved": "7%"}, "dielectric constant κ": {"bar": "missed, with an error in a change of 37% (45% among films), against a bar of 15% and 90% for predicting no change", "least_change_taken_as_resolved": "45%"}, "Tauc gap": {"bar": "missed, with an error in a change of 23%, against a bar of 9% and 39% for predicting no change", "least_change_taken_as_resolved": "26%"}, "mean bond length": {"bar": "missed, with an error in a change of 2.7% among films, against a bar of 2% and 22% for predicting no change", "least_change_taken_as_resolved": "4%"}, "mean coordination number": {"bar": "missed, with an error in a change of 13% (15% among films), against a bar of 10% and 69% for predicting no change", "least_change_taken_as_resolved": "17%"}}}, "density_g_per_cm3": {"mean": 2.905, "standard_error": 0.027, "cells": 6}, "youngs_modulus_gpa": {"mean": 186.271, "standard_error": 5.292, "cells": 6}, "refractive_index": {"mean": 1.859, "standard_error": 0.011, "cells": 4}, "static_dielectric_constant": {"mean": 7.882, "standard_error": 0.221, "cells": 4}, "tauc_gap_ev": {"mean": 4.899, "standard_error": 0.106, "cells": 4}, "mean_coordination": {"mean": 4.045, "standard_error": 0.012, "cells": 6}, "mean_bond_length_angstrom": {"mean": 1.729, "standard_error": 0.002, "cells": 6}, "formation_energy_ev_per_atom": {"mean": -1.772, "standard_error": 0.009, "cells": 6}, "reuss_lower_bound_on_youngs_modulus_gpa": 178.922, "neighbours": {"Al": {"N": {"number": 2.513, "median_distance_angstrom": 1.87}, "O": {"number": 1.667, "median_distance_angstrom": 1.84}}, "N": {"Al": {"number": 0.456, "median_distance_angstrom": 1.87}, "Si": {"number": 2.6, "median_distance_angstrom": 1.733}}, "O": {"Al": {"number": 0.451, "median_distance_angstrom": 1.84}, "Si": {"number": 1.812, "median_distance_angstrom": 1.642}}, "Si": {"N": {"number": 2.74, "median_distance_angstrom": 1.733}, "O": {"number": 1.279, "median_distance_angstrom": 1.642}}}, "spectrum": {"note": "Near and below the gap it includes the defect states that so fast a quench leaves.", "photon_energy_ev": [3.9, 4.4, 4.9, 5.4, 5.9, 6.4, 6.9, 7.4, 7.9], "epsilon_2": [0.005, 0.046, 0.088, 0.181, 0.311, 0.602, 1.008, 1.396, 1.93]}, "notes_on_the_results": {"remarks": ["HSE06's highest filled and lowest empty levels at Γ, which may be a defect's, lie 4.04, 3.99, 4.48, 3.58 eV apart in the cells. It puts the six levels on each side of the gap 0.94 eV further apart, on average, than r²SCAN does.", "Tauc's line is fitted to the cells' mean r²SCAN spectrum of independent electrons, raised by that much, where α is 30,000 to 200,000 cm⁻¹. α first reaches 10,000 cm⁻¹ at 4.85 eV and 100,000 cm⁻¹ at 6.55 eV.", "The cells' own indices are 1.842, 1.887, 1.844, 1.865, and those cells' mean density is 2.915 g/cm³."]}, "run_times": ["melt and quench on the learned potential PET-MAD-S 1.6 (with VASP's single points, to correct its pressure), 6 runs (97 to 104 atoms): 4,328 to 9,975 s each on 4 vCPUs (AMD EPYC, Intel Xeon).", "r²SCAN+rVV10 relaxation in VASP, 6 runs (97 to 104 atoms): 237 to 324 s each on 16 vCPUs (AMD EPYC, Intel Xeon).", "r²SCAN response to a field in VASP, 4 runs (99 to 104 atoms): 516 to 1,308 s each on 16 vCPUs (AMD EPYC, Intel Xeon).", "r²SCAN+rVV10 force constants in VASP, 4 runs (99 to 104 atoms): 368 to 722 s each on 16 vCPUs (AMD EPYC).", "r²SCAN+rVV10 elastic constants in VASP, 6 runs (97 to 104 atoms): 475 to 912 s each on 16 vCPUs (AMD EPYC, Intel Xeon).", "HSE06 levels in VASP, 4 runs (99 to 104 atoms): 88 to 159 s each on 16 vCPUs (AMD EPYC, Intel Xeon).", "r²SCAN optical spectrum in VASP, 4 runs (99 to 104 atoms): 246 to 602 s each on 16 vCPUs (AMD EPYC, Intel Xeon)."]}